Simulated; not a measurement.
{"formula": "FrLiCu2Cl4", "space_group": "I222", "property": "band gap", "method": {"name": "HSE06, without phonons or spin–orbit coupling, but for the values that name the coupling", "program": "dft", "known_error": "In our tests on 80 compounds of Cu or Ag, HSE06 missed the measured gap by 0.35 eV on average, and was usually too narrow."}, "notes": ["The change that spin–orbit coupling makes to the gap is from HSE06 made self-consistent with it.", "Coordinates of k are in the reciprocal axes of the conventional cell.", "The remaining notes are on the crystal's structure and ground state.", "Nearly all the compounds of Fr from which the hull is built are copies of like elements' compounds, so a missing competing phase is likelier than usual.", "r²SCAN binds monovalent Cu in halides too weakly against divalent Cu and the metal, by 0.3 to 0.5 eV for each Cu atom in our tests against measurement. So it makes the real CuCl, CuBr and CuI unstable, and halides with less Cu too stable."], "structure": {"cell": {"a": 6.215, "b": 8.032, "c": 8.872}, "sites": [["Fr", "2a", 0, 0, 0], ["Li", "2c", 0, 0, 0.5], ["Cu", "4j", 0, 0.5, 0.1447], ["Cl", "8k", 0.2269, 0.1581, 0.3396]], "relaxed_in": "r²SCAN+rVV10", "starting_structure": "a guess, made by putting other elements into another crystal's structure, with its cell estimated from like compounds, by learned potentials and a fit to DFT's volumes"}, "values": {"band_gap_eV": 3.94, "gap_type": "indirect", "valence_top_at": "zone-boundary point k = (0, 0, 1)", "conduction_bottom_at": "Γ", "least_direct_gap_eV": 4.54, "least_direct_gap_at": "Γ", "band_gap_with_spin_orbit_eV": 3.93, "least_direct_gap_with_spin_orbit_eV": 4.52}, "ground_state": {"method": "r²SCAN+rVV10", "program": "dft", "energy_above_hull_meV_per_atom": 56, "band_gap_eV": 2.69, "band_gap_with_spin_orbit_eV": 2.68, "magnetic_order": "none"}, "run_times": {"this_property": ["HSE06 single point with band energies, 2 runs (8 atoms): 6 s (3×3×3 k-mesh, bands at 1 k-point) and 28 s (45 k-points, bands at 5 k-points) on 16 vCPUs.", "HSE06+SOC single point with band energies (8 atoms, 3×3×3 k-mesh, bands at 1 k-point): 3.0 min on 32 vCPUs (Intel Xeon).", "Together these used 1.8 vCPU-hours."]}}